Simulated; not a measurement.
{"formula": "Mn2Pd3Au3", "space_group": "Immm", "property": "magnetic ground state among collinear orders", "method": {"name": "r²SCAN", "program": "dft", "known_error": "On metals of V to Ni other than oxides and halides in our tests, it told rightly whether a magnet has a net moment or is an antiferromagnet in 82 of 96, made strong magnets' net moments 14% too large on average, and gave moments to 13 of 22 that have no magnetic order. Its competing phases and elements may have used any of our builds. Put on one zero, their energies agreed within 0.13 meV per atom in nine of ten, but about one magnetic run in fifty ended in another state."}, "notes": ["The moments are spins alone, and a site's is that within a sphere whose radius is about 0.4 of its atom's shortest bond.", "A label such as Pd2 counts that element's sites, in the structure's order.", "The values with spin–orbit coupling rest on a further run, with no atom moved and the spins started along c. All the others leave it out.", "The polarisation is averaged over about 0.1 eV.", "Moments that are too large can reverse the polarisation's sign, as they do in iron.", "In our tests r²SCAN made most magnetic metals' net moments too large, a few by over half. A weak moment can be several times too large, and even a large one may not be real."], "caution": "Some of these results are doubtful; see the notes after them.", "structure": {"cell": {"a": 4.701, "b": 4.722, "c": 11.525}, "sites": [["Mn", "4i", 0, 0, 0.248], ["Pd", "2a", 0, 0, 0], ["Pd", "4j", 0.5, 0, 0.3709], ["Au", "2c", 0.5, 0.5, 0], ["Au", "4j", 0.5, 0, 0.131]], "relaxed_in": "r²SCAN", "starting_structure": "a calculated one from the Alexandria database"}, "values": {"magnetic_order": "ferromagnetic", "kind_of_order_is_decided_in_this_method": true, "net_moment_μB_per_formula_unit": 8.74, "magnetisation_T": 0.8, "site_moments_μB": {"Mn": 4.14, "Pd2": 0.11, "Au2": 0.07}, "spin_polarisation_at_fermi_level_percent": 14, "with_spin_orbit": {"sizes_of_spin_moments_μB": {"Mn": 4.13}, "net_spin_moment_μB_per_formula_unit": 8.66}, "without_it_on_the_same_k_points": {"sizes_of_spin_moments_μB": {"Mn": 4.13}, "net_spin_moment_μB_per_formula_unit": 8.66}, "list_of_orders": [{"order": "parallel spins", "energy_meV_per_magnetic_atom": 0}, {"order": "spins opposed in none of the Mn–Mn pairs at 3.33 Å, none at 4.72 Å and all at 5.72 Å", "energy_meV_per_magnetic_atom": 9.2}, {"order": "spins opposed in 1/4 of the Mn–Mn pairs at 3.33 Å, half at 4.72 Å and none at 5.72 Å", "energy_meV_per_magnetic_atom": 22}, {"order": "spins opposed in half of the Mn–Mn pairs at 3.33 Å, all at 4.72 Å and none at 5.72 Å", "energy_meV_per_magnetic_atom": 24}, {"order": "spins opposed in all of the Mn–Mn pairs at 3.33 Å, none at 4.72 Å and all at 5.72 Å", "energy_meV_per_magnetic_atom": 89}]}, "ground_state": {"method": "r²SCAN", "program": "dft", "energy_above_hull_meV_per_atom": 98}, "notes_on_the_results": {"notes": ["By their coarse meshes of k-points, the list's energies can be several meV off.", "The crystal lies 98 meV per atom above another structure of this formula, one from our own calculations in space group Cmmm.", "This is the lowest state found from 11 collinear starts. The list's distances and energies, per Mn, are from rougher runs with fewer k-points, on the structure relaxed from parallel spins. With the two compared states relaxed and with the full k-points, the best other state lies 5.4 meV per Mn higher. The list leaves out further states, from +40 up."]}}